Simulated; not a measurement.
{"formula": "Li2PdO2", "space_group": "Immm", "property": "point defect", "of": {"defect": "C on O's site"}, "method": {"name": "DD-RSH-CAM supercell at one k-point, with the atoms held where r²SCAN left them after a search in PBEsol, and corrected for its size", "program": "VASP 6.6.1, with our DFT code for the band gap and the permittivities, and pydefect 0.10.1 for the correction", "known_error": "Four deep acceptors' levels were 0.4 to 1.2 eV deeper than measured."}, "notes": ["Charges from 0 to −2 were calculated, in a supercell of 80 atoms whose images lie 9.6 Å apart. There, at one mean-value k-point, away from Γ, VASP relaxed ten defect structures with PBEsol, and then, with r²SCAN, the best at each charge that the defect held. A relaxation stops, often at its first step in the second functional, once it is predicted to gain under 4 meV more in the first or 8 meV in the second, and that gain is counted. One that runs out of steps may have up to 50 meV left. The size correction (after Kumagai and Oba) uses a static permittivity of 5.7 to 14.4 by axis.", "VASP then ran DD-RSH-CAM on three of the defect's structures and on the perfect cell, with the atoms held. Those are the states that were stable in r²SCAN or might become so, and the hybrid hasn't tested any other charge. The valence-band top is the perfect cell's highest level, moved by r²SCAN's step from its k-point to the true top, and the gap of 4.8 eV is DD-RSH-CAM's by our DFT code. DD-RSH-CAM's share of exact exchange falls from 100% at short range to 20% at long range, which is the inverse of the crystal's electronic permittivity, and is half way between at 0.4 Å. Where a band edge is made of d levels whose shell isn't full, DD-RSH-CAM's gap can be far too wide: by 1 to 3 eV in the monoxides from MnO to NiO (Liu et al., 2020, J. Phys.: Condens. Matter 32, 015502). In our tests it is 0.7 eV too wide in TiO₂, whose shell is empty, and in LiCoO₂, whose cobalt has no moment, it is 6.5 eV where HSE06 gives 4.2.", "The remaining notes are on the crystal's structure and ground state.", "In our tests on compounds of Rh, Ir, Pd, Pt or Au with oxygen or a halogen, the gap in r²SCAN was typically 30 to 50% narrower than HSE06's, which may itself be too wide."], "caution": "Some of these results are doubtful; see the notes after them.", "structure": {"cell": {"a": 2.991, "b": 3.743, "c": 9.203}, "sites": [["Li", "4i", 0, 0, 0.2992], ["Pd", "2a", 0, 0, 0], ["O", "4j", 0.5, 0, 0.1509]], "relaxed_in": "r²SCAN", "starting_structure": "a measured one from the Crystallography Open Database"}, "values": {"host_band_gap_eV": 4.84, "stable_charges": [0], "further_charges_may_be_stable": true, "transition_levels": []}, "ground_state": {"method": "r²SCAN", "program": "our DFT code", "energy_above_hull_meV_per_atom": 0, "magnetic_order": "none"}, "notes_on_the_results": {"notes": ["The defect is neutral at every Fermi level, with no level found in the gap. No positive state was found to be stable in the gap. No negative state was found to be stable in the gap (though the crossing (0/−1) lies only 0.19 eV inside the conduction band).", "Counting from the valence-band top, the study from r²SCAN's energies, in HSE06's gap of 3.2 eV, has no level in the gap.", "At a charge of 0, it has 1 O at 1.24 Å and 2 Pd at 1.82 Å, where O had 4 Li at 1.93 to 2.02 Å and 2 Pd at 2.04 Å (of which 4 Li are now 3.31 to 4.20 Å away), and lies 2.3 Å off the site, and one O atom has moved 0.7 Å away from the defect's site.", "At a charge of 0, DD-RSH-CAM leaves a force of 1.1 eV/Å, net of any in the perfect cell, on an atom, so that state might gain up to some tenths of an eV by relaxing.", "No run was made at a positive charge, since the search stops where PBEsol shows no level of the defect's own for more holes, so such a state isn't ruled out.", "At a charge of 0 it has moved so far that it is really an interstitial beside a vacancy. Only the nearest neighbours are listed, so longer bonds may be left out."]}, "run_times": {"this_property": ["Our DFT code, r²SCAN DFPT permittivity and Born charges with their ground state (5 atoms, 320 k-points, further k-points of its own for the field's response): 23 s on 4 vCPUs (AMD EPYC).", "Our DFT code, RPA@r²SCAN dielectric matrix at one q-point with its ground state (5 atoms, 9 k-points, 462 empty bands, 150 eV screening cutoff): 3 s on 4 vCPUs (Intel Xeon).", "Our DFT code, DD-RSH-CAM single point (5 atoms, 243 k-points): 27 s on 16 vCPUs (Intel Xeon).", "Our DFT code, DD-RSH-CAM's screened stand-in single point with band energies (5 atoms, 243 k-points, bands at 6 k-points): 41 s on 16 vCPUs (Intel Xeon).", "Our DFT code, r²SCAN single point (5 atoms, 200 k-points): 5 s on 4 vCPUs (AMD EPYC).", "Our DFT code, HSE06 single point with band energies (5 atoms, 243 k-points, bands at 6 k-points): 20 s on 16 vCPUs (AMD EPYC).", "Our DFT code, r²SCAN single point with band energies (5 atoms, 384 k-points, bands at 4 k-points): 7 s on 4 vCPUs (AMD EPYC).", "Our DFT code, r²SCAN DFPT Γ-point phonons, permittivity and Born charges with their ground state (5 atoms, 320 k-points, further k-points of its own for the field's response): 16 s on 16 vCPUs (AMD EPYC).", "pydefect, finite-size charge corrections, 11 runs: 2 to 4 s each on 4 vCPUs, summing to 31 s.", "Its runs, timed or not, include those on the perfect crystal, and the semilocal search for the defect's structures."]}}